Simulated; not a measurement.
{"formula": "CoMn2O6", "space_group": "C2/m", "property": "relaxed structure and formation energy", "method": {"name": "r²SCAN+U+rVV10 (U = 2.3 eV on Co and 1.7 eV on Mn)", "program": "dft", "known_error": "On oxides and halides with a U in our tests, it missed measured formation enthalpies by 0.03 eV per atom and volumes by 2% on average. Its competing phases and elements may have used any of our builds. Put on one zero, their energies agreed within 0.13 meV per atom in nine of ten, but about one magnetic run in fifty ended in another state."}, "notes": ["A learned potential took the relaxation's first steps, and DFT finished it. No distortion of lower symmetry was looked for, except any that an order of spins or orbitals brings, so the crystal may be unstable against one.", "The hull is built from a list of measured and predicted phases of these elements, in the same method. Most of those were relaxed by a learned potential and then loosely by DFT, which in a few left the potential's cell as it was.", "The energies of the metals with a U, and of O₂, F₂ and Cl₂, each have a shift that is fitted to measured formation enthalpies.", "A label such as O1 counts that element's sites, in the structure's order.", "The formation energy is relative to Co's fitted energy, Mn's fitted energy and O₂'s fitted energy.", "In our tests on oxides, the gap in r²SCAN with a U missed measured ones by 0.5 eV on average, and was about as often too wide as too narrow.", "r²SCAN+U+rVV10 can choose the wrong magnetic order, or give one to a crystal that really has none."], "caution": "Some of these results are doubtful; see the notes after them.", "values": {"formation_energy_eV_per_atom": -1.446, "energy_above_hull_meV_per_atom": 122, "band_gap_eV": 1.41, "gap_is_direct": false, "least_direct_gap_eV": 1.67, "density_g_per_cm3": 4.75, "volume_Å3_per_atom": 10.29, "magnetic_order": "ferromagnetic", "kind_of_order_is_decided_in_this_method": true, "net_moment_μB_per_formula_unit": 7.0, "dimensions_of_bonding": 2, "is_polar": false, "nearest_neighbours_Å": {"Co–O": 1.87, "Mn–O": 1.89}, "neighbours": {"Co": "6 O (2 at 1.87 and 4 at 1.88 Å) [CoO₆ octahedron, angles 82 to 98°]", "Mn": "6 O (1 at 1.89, 4 at 1.90 and 1 at 1.91 Å) [MnO₆ octahedron, angles 82 to 98°]", "O1": "1 Co at 1.87 Å and 2 Mn at 1.90 Å", "O2": "3 Mn (2 at 1.90 and 1 at 1.91 Å)", "O3": "2 Co at 1.88 Å and 1 Mn at 1.89 Å"}, "shortest_distances_of_other_pairs_Å": {"Co–Mn": 2.83, "Co–Co": 2.85, "Mn–Mn": 2.85}, "lowest_mixture_of_other_formulas": [{"formula": "MnO2", "space_group": "P4_2/mnm", "share_of_atoms": 0.667, "formation_energy_eV_per_atom": -1.849, "structure_is_from": "the Materials Project"}, {"formula": "Co3O4", "space_group": "Fd-3m", "share_of_atoms": 0.259, "formation_energy_eV_per_atom": -1.294, "structure_is_from": "the Materials Project"}, {"formula": "O2", "share_of_atoms": 0.074}], "energy_above_that_mixture_meV_per_atom": 122}, "structure": {"cell": {"a": 10.08, "b": 2.85, "c": 6.614, "beta": 102.86}, "sites": [["Co", "2a", 0, 0, 0], ["Mn", "4i", 0.3341, 0, 0.6686], ["O", "4i", 0.0381, 0, 0.2905], ["O", "4i", 0.294, 0, 0.3728], ["O", "4i", 0.3746, 0, 0.9621]], "relaxed_in": "r²SCAN+U+rVV10 (U = 2.3 eV on Co and 1.7 eV on Mn)", "before_relaxation": {"source": "a calculated one from the Alexandria database", "space_group": "C2/m", "cell": {"a": 11.394, "b": 2.907, "c": 7.169, "beta": 109.62}, "sites": [["Co", "2a", 0, 0, 0], ["Mn", "4i", 0.3343, 0, 0.6693], ["O", "4i", 0.0468, 0, 0.2794], ["O", "4i", 0.2849, 0, 0.3815], ["O", "4i", 0.3853, 0, 0.9551]]}}, "notes_on_the_results": {"notes": ["Through its 6 O, Co shares edges with 2 Co and 4 Mn. Through its 6 O, Mn shares edges with 2 Co and 4 Mn.", "The strongest bonds, judged by their lengths, form layers, and the shortest contact between those is O–O at 3.00 Å.", "Another structure of this formula, one from the Materials Project in space group Cmce, lies 3 meV per atom above the crystal, which counts as a tie, and has nearly the same volume.", "Occupations of the d shells' natural orbitals, out of 1 for each spin, with U = 2.3 eV on Co and 1.7 eV on Mn: Co, majority 1.00, 0.99 × 2, 0.59, 0.57 and minority 0.99 × 2, 0.42, 0.38, 0.13; Mn, majority 0.99 × 3, 0.51 × 2 and minority 0.33, 0.32, 0.11 × 2, 0.10.", "The electrons with a U may settle in several states, and this is the lowest that a search found in this cell.", "The band gap is indirect, from the zone-boundary point k = (0, 0, 0.5) to a point near k = (1, 0.29, 0). Both edges of the gap belong to the majority spin. The least direct gap within one spin lies at a point near k = (0.83, 0.27, 0.03). Here k is in the reciprocal axes of the conventional cell."]}, "run_times": {"relaxation_and_ground_state": ["The learned potential PET-OMat, first guess at the structure, which DFT may not use (9 atoms): 16 s on 4 vCPUs (AMD EPYC).", "r²SCAN+U+rVV10 single point, 21 runs (9 atoms): from 8 s (60 k-points, spin-polarised, light settings) to 26 s (96 k-points, spin-polarised) on 4 vCPUs (AMD EPYC), summing to 5.3 min.", "r²SCAN+U+rVV10 single point, 22 runs (spin-polarised, light settings): from 7 s (18 atoms, 60 k-points) to 16 s (18 atoms, 144 k-points) on 16 vCPUs (AMD EPYC), summing to 3.5 min.", "r²SCAN+U+rVV10 search for the lowest filling of the orbitals, 3 runs (9 atoms, spin-polarised, light settings): from 12 s (30 k-points) to 79 s (24 k-points) on 4 vCPUs (AMD EPYC), summing to 2.5 min.", "r²SCAN+U+rVV10 relaxation, 11 runs (spin-polarised): from 9 s (9 atoms, 120 k-points, 2 steps) to 61 s (36 atoms, 160 k-points, 2 steps) on 16 vCPUs (AMD EPYC), summing to 4.5 min.", "r²SCAN+U+rVV10 single point with band energies, 3 runs (9 atoms, 640 k-points, spin-polarised): from 12 s (bands at 15 k-points) to 17 s (bands at 67 k-points) on 16 vCPUs (AMD EPYC), summing to 46 s.", "Together these used 2.9 vCPU-hours."]}}